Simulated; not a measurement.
{"formula": "Rb2SeF6", "space_group": "P-3m1", "property": "electric field gradients and quadrupole couplings", "method": {"name": "r²SCAN", "program": "dft", "known_error": "In our tests on 74 crystals, 83 quadrupole couplings of various elements lay typically 10% from the measured ones, and within 25% four times in five, though small ones can be far off."}, "notes": ["The gradients are for atoms at rest. Vzz is the tensor's principal value of largest size. A coupling is the size of eQVzz/h, for the isotope's tabulated quadrupole moment Q (Stone, IAEA, INDC(NDS)-0833, 2021).", "The remaining notes are on the crystal's structure and ground state.", "The gap of a halide in r²SCAN is typically 25 to 35% too narrow, by our tests."], "structure": {"cell": {"a": 5.983, "c": 4.801}, "sites": [["Rb", "2d", "1/3", "2/3", 0.2931], ["Se", "1a", 0, 0, 0], ["F", "6i", 0.1573, 0.8427, 0.7773]], "relaxed_in": "r²SCAN", "starting_structure": "a calculated one, made by putting other elements into a structure from the Materials Project or the Crystallography Open Database and relaxing it with the learned potential PET-OMat"}, "values": {"sites": {"Rb": {"Vzz_1e21_V_per_m2": 0.114, "asymmetry": 0.0, "Vzz_axis": "along c", "isotope": "87Rb", "quadrupole_coupling_size_MHz": 0.368, "highest_NQR_line_MHz": 0.184}, "Se": {"Vzz_1e21_V_per_m2": 0.183, "asymmetry": 0.0}, "F": {"Vzz_1e21_V_per_m2": 13.0, "asymmetry": 0.06}}}, "ground_state": {"method": "r²SCAN", "program": "dft", "energy_above_hull_meV_per_atom": 0, "magnetic_order": "none"}, "run_times": {"this_property": ["r²SCAN single point with electric field gradients (9 atoms, 384 k-points): 9 s on 4 vCPUs (Intel Xeon)."]}}